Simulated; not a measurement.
{"formula": "La4CoIn12", "space_group": "Im-3m", "property": "electric field gradients and quadrupole couplings", "method": {"name": "r²SCAN", "program": "dft", "known_error": "In our tests on 74 crystals, none a known magnet or with a U, 83 quadrupole couplings lay typically 10% from the measured ones, but small ones can be far off, and in four salts with nearly degenerate d orbitals Fe's Mössbauer splittings were mostly 1.6 to 3 times too large."}, "notes": ["The gradients are for atoms at rest. Vzz is the tensor's principal value of largest size. A coupling is the size of eQVzz/h, for the isotope's tabulated quadrupole moment Q (Stone, IAEA, INDC(NDS)-0833, 2021). A site's number counts its element's sites in the structure's order.", "Spin–orbit coupling is left out, which can move the gradients at and beside In. In our tests it moved some heavy elements' by next to nothing, and Bi's in Bi₂Se₃ by over half.", "The remaining notes are on the crystal's structure and ground state.", "r²SCAN puts the magnetic metals Cr, Fe and Co too low in energy beside many of their compounds, so one that has been made can seem unstable, most of all where that element is among its competing phases."], "caution": "Some of these results are doubtful; see the notes after them.", "structure": {"cell": {"a": 9.542}, "sites": [["La", "8c", 0.25, 0.25, 0.25], ["Co", "2a", 0, 0, 0], ["In", "12d", 0.25, 0, 0.5], ["In", "12e", 0.274, 0, 0]], "relaxed_in": "r²SCAN", "starting_structure": "a calculated one from the Alexandria database"}, "values": {"sites": {"La": {"Vzz_1e21_V_per_m2": 4.99, "asymmetry": 0.05, "isotope": "139La", "quadrupole_coupling_size_MHz": 24.8, "highest_NQR_line_MHz": 5.32}, "Co": {"Vzz_1e21_V_per_m2": -1.08, "asymmetry": 0.98, "isotope": "59Co", "quadrupole_coupling_size_MHz": 11.0, "highest_NQR_line_MHz": 2.1}, "In1": {"Vzz_1e21_V_per_m2": 11.8, "asymmetry": 0.01, "Vzz_axis": "along ⟨100⟩", "isotope": "115In", "quadrupole_coupling_size_MHz": 221, "highest_NQR_line_MHz": 36.8}, "In2": {"Vzz_1e21_V_per_m2": -2.76, "asymmetry": 0.06, "Vzz_axis": "along ⟨100⟩ (towards a neighbouring Co)", "isotope": "115In", "quadrupole_coupling_size_MHz": 51.6, "highest_NQR_line_MHz": 8.6}}}, "ground_state": {"method": "r²SCAN", "program": "dft", "energy_above_hull_meV_per_atom": 30, "magnetic_order": "antiferromagnetic"}, "notes_on_the_results": {"notes": ["At In2, a coarser mesh of k-points changes the gradient by 7%.", "By Löwdin's projections, In1's p orbital along the axis of Vzz holds 0.55 electrons, and the two across it 0.70 each on average; In2's p orbital along the axis of Vzz holds 0.68 electrons, and the two across it 0.67 each on average. These counts move charge from anions to cations, so they compare only between sites with like neighbours, and to about 0.03 electron. In our tests an imbalance of under 0.2 electron followed the gradient poorly.", "At La and Co, a coarser mesh of k-points may change the gradient by up to a quarter, or by 0.04 × 10²¹ V/m² where it is small.", "The gradients are those of the magnetic state, whose order, uneven filling of the orbitals or slight distortion can give a site a gradient or an asymmetry that the structure's symmetry forbids. Where it makes a site's atoms differ, the largest is given. Vzz runs from −2.76 to −2.52 at In2. An NQR line leaves out the hyperfine field of that order, which would split it.", "Where the asymmetry is near 1, Vzz's sign and axis say little.", "The remaining notes are on the crystal's structure and ground state.", "Only some starts reach its moments, and DFT often gives such a metal moments that the real one lacks, so this one's may not be real.", "In its magnetic order, a distortion shifts atoms by up to 0.01 Å, which is averaged out in the structure that is given."]}, "run_times": {"this_property": ["r²SCAN single point with electric field gradients, 2 runs (34 atoms, spin-polarised): 60 s (75 k-points) and 74 s (144 k-points) on 16 vCPUs (AMD EPYC).", "r²SCAN single point (34 atoms, 256 k-points, spin-polarised): 6.5 min on 16 vCPUs (AMD EPYC).", "Together these used 2.3 vCPU-hours."]}}